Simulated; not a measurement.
{"formula": "MnPO4", "space_group": "C2/c", "property": "Bader charges", "method": {"name": "r²SCAN+U (U = 1.7 eV on Mn), with Bader's analysis of the density", "program": "our DFT code", "known_error": "In our tests on over 100 crystals, our DFT code's and VASP's mean charges of an element differed by 0.01 e in the median, and by about 0.3 e at most, in perchlorates, where our DFT code's match a calculation with all the electrons."}, "notes": ["A Bader charge is not an oxidation state: in a salt it's usually smaller, and in an alloy it also counts how the atoms share the space.", "Our own script averages the atoms' charges, and gives any maximum of the density on a bond between two like atoms of a non-metal or metalloid to those atoms.", "The remaining notes are on the crystal's structure and ground state.", "In our tests on oxides, the gap in r²SCAN with a U missed measured ones by 0.5 eV on average, and was about as often too wide as too narrow.", "r²SCAN+U can choose the wrong magnetic order, or give one to a crystal that really has none."], "structure": {"cell": {"a": 5.284, "b": 7.711, "c": 6.525, "beta": 95.71}, "sites": [["Mn", "4a", 0, 0, 0], ["P", "4e", 0, 0.3463, 0.25], ["O", "8f", 0.0032, 0.2389, 0.0546], ["O", "8f", 0.2401, 0.4643, 0.2676]], "relaxed_in": "r²SCAN+U (U = 1.7 eV on Mn)", "starting_structure": "a calculated one from the Alexandria database"}, "values": {"mean_charges_e": {"Mn": 1.94, "P": 3.89, "O": -1.46}, "mean_basin_volumes_Å3": {"Mn": 8.2, "P": 2.8, "O": 13.8}}, "ground_state": {"method": "r²SCAN+U", "program": "our DFT code", "energy_above_hull_meV_per_atom": 0, "magnetic_order": "ferromagnetic"}, "notes_on_the_results": {"notes": ["The remaining notes are on the crystal's structure and ground state.", "The gap depends on the magnetic order: on the k-points of the final runs in r²SCAN+U, an order with opposed spins at +5.0 meV per Mn has a gap about 0.4 eV wider than the given order's."]}, "run_times": {"this_property": ["Our DFT code, r²SCAN+U single point with Bader charges (12 atoms, 384 k-points, spin-polarised): 25 s on 16 vCPUs (AMD EPYC)."]}}